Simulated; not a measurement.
{"formula": "CaCu2S2", "space_group": "Pnma", "property": "relaxed structure and formation energy", "method": {"name": "r²SCAN", "program": "dft", "known_error": "On compounds other than oxides and halides in our tests, it missed measured formation enthalpies by 0.06 eV per atom and volumes by 1.6% on average. Its competing phases and elements may have used any of our builds. Put on one zero, their energies agreed within 0.13 meV per atom in nine of ten, but about one magnetic run in fifty ended in another state."}, "notes": ["A learned potential took the relaxation's first steps, and DFT finished it. No distortion of lower symmetry was looked for, except any that an order of spins or orbitals brings, so the crystal may be unstable against one.", "The hull is built from a list of measured and predicted phases of these elements, in the same method. Most of those were relaxed by a learned potential and then loosely by DFT, which in a few left the potential's cell as it was.", "In our tests the cohesive energies of 22 transition metals missed by 0.4 eV per atom on average, and a compound carries its elements' errors in proportion.", "A label such as Cu1 counts that element's sites, in the structure's order.", "The formation energy is relative to fcc Ca, fcc Cu and orthorhombic S₈.", "r²SCAN puts Cu's and Ag's filled d levels too high, so such a compound's gap is typically 0.6 to 1.1 eV too narrow, and can close."], "structure": {"cell": {"a": 9.216, "b": 3.796, "c": 9.694}, "sites": [["Ca", "4c", 0.2432, 0.25, 0.1889], ["Cu", "4c", 0.4302, 0.25, 0.4482], ["Cu", "4c", 0.4441, 0.25, 0.9131], ["S", "4c", 0.0166, 0.25, 0.8149], ["S", "4c", 0.1812, 0.25, 0.4772]], "relaxed_in": "r²SCAN", "before_relaxation": {"source": "a guess, made by putting other elements into another crystal's structure, and relaxing or resizing it with learned potentials", "space_group": "Pnma", "cell": {"a": 9.267, "b": 3.794, "c": 9.745}, "sites": [["Ca", "4c", 0.2417, 0.25, 0.1875], ["Cu", "4c", 0.4279, 0.25, 0.4446], ["Cu", "4c", 0.4407, 0.25, 0.9099], ["S", "4c", 0.0121, 0.25, 0.8157], ["S", "4c", 0.1807, 0.25, 0.4783]]}}, "values": {"formation_energy_eV_per_atom": -1.062, "energy_above_hull_meV_per_atom": 56, "cohesive_energy_eV_per_atom": 4.22, "band_gap_eV": 1.21, "gap_is_direct": true, "least_direct_gap_eV": 1.21, "density_g_per_cm3": 4.53, "volume_Å3_per_atom": 16.96, "magnetic_order": "none", "dimensions_of_bonding": 3, "is_polar": false, "nearest_neighbours_Å": {"Cu–S": 2.31, "Ca–S": 2.85}, "neighbours": {"Ca": "7 S at 2.85 to 3.16 Å and 3 Cu (1 at 3.05, 1 at 3.18 and 1 at 3.25 Å)", "Cu1": "4 S (1 at 2.31, 2 at 2.35 and 1 at 2.43 Å) and 2 Cu at 2.50 Å [CuS₄ tetrahedron, angles 102 to 117°]", "Cu2": "4 S (3 at 2.31 and 1 at 2.43 Å) and 2 Cu at 2.74 Å [CuS₄ tetrahedron, angles 99 to 114°]", "S1": "4 Cu (1 at 2.31, 2 at 2.35 and 1 at 2.43 Å) and 4 Ca (2 at 3.06 and 2 at 3.16 Å)", "S2": "4 Cu (3 at 2.31 and 1 at 2.43 Å) and 3 Ca (1 at 2.85 and 2 at 2.88 Å)"}, "shortest_distances_of_other_pairs_Å": {"Ca–Ca": 3.8}, "lowest_mixture_of_other_formulas": [{"formula": "Cu3S2", "space_group": "P-42_1m", "share_of_atoms": 0.5, "formation_energy_eV_per_atom": -0.267, "structure_is_by_analogy": true}, {"formula": "CaS", "space_group": "Fm-3m", "share_of_atoms": 0.4, "formation_energy_eV_per_atom": -2.461, "structure_is_from": "the Materials Project"}, {"formula": "Cu", "share_of_atoms": 0.1}], "energy_above_that_mixture_meV_per_atom": 56}, "notes_on_the_results": {"notes": ["Through its 7 S, Ca shares faces with 2 Ca and 1 Cu, edges with 2 Ca and 8 Cu, and corners with 8 Ca and 9 Cu. Through its 4 S, Cu1 shares a face with 1 Ca, edges with 3 Ca and 2 Cu, and corners with 6 Ca and 8 Cu (Cu–S–Cu 108 to 161°). Through its 4 S, Cu2 shares edges with 5 Ca and 2 Cu, and corners with 3 Ca and 8 Cu (Cu–S–Cu 111 to 161°).", "Another structure of this formula, a measured one (COD 4001658) in space group P-3m1, lies 39 meV per atom below the crystal. That structure has a formation energy of −1.101 eV per atom and 17.1 Å³ per atom, and is listed with 5 atoms in its primitive cell. On its own mesh of k-points, that structure's gap is 1.6 eV in r²SCAN.", "The relaxed crystal is itself among the listed phases, one built by analogy.", "No moments survive from a start with parallel spins.", "The band gap is direct, at Γ."]}, "run_times": {"relaxation_and_ground_state": ["The learned potential PET-MAD, first guess at the structure, which DFT may not use (20 atoms): 20 s on 4 vCPUs (AMD EPYC).", "r²SCAN single point, 2 runs (20 atoms): 24 s (126 k-points) and 26 s (36 k-points, spin-polarised) on 4 vCPUs (AMD EPYC).", "r²SCAN relaxation (20 atoms, 36 k-points, 6 steps): 10 s on 16 vCPUs (Intel Xeon).", "r²SCAN single point with band energies (20 atoms, 36 k-points, bands at 66 k-points): 13 s on 16 vCPUs (AMD EPYC).", "r²SCAN single point with band energies (20 atoms, 36 k-points, bands at 4 k-points): 13 s on 4 vCPUs (AMD EPYC).", "Together these used 12 vCPU-minutes."]}}